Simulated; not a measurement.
{"property": "capture of carriers at a defect's level", "host": "β-Ga₂O₃", "formula": "Ga2O3", "space_group": "C2/m", "defect": "an interstitial C", "symbol": "C_i", "level": "(+2/+1)", "series": ["Capture at the levels of C_i in β-Ga₂O₃", "Capture at the (+2/+1) level of C_i in β-Ga₂O₃, alone and with a neighbouring defect", "Capture at the (+2/+1) level of interstitials in β-Ga₂O₃", "Capture at the (+2/+1) level of interstitial C, in several hosts"], "method": "Every value is calculated by DFT, and not measured, in our plane-wave PAW DFT code. Each is under its method's name: the screened hybrid HSE06; DD-r²SCAN, which is r²SCAN with a share of 1/ε∞ = 0.265 of unscreened exact exchange; the middle-range hybrid HISS; or plain r²SCAN, whose gap is too narrow. The cell has 170 sites, on r²SCAN's lattice, with one mean-value k-point and smooth cutoffs centred on 510 eV (HSE06 and HISS) and 540 eV (DD-r²SCAN and r²SCAN). Each charge's start came from a search of many sites, shapes and spins in r²SCAN and HSE06. HSE06 relaxed those starts. To find two states that a downhill path joins, one charge's structure is then given the other charge and relaxed. Each method relaxed both states at those spins, and followed each along the line through the minima, with closed shells kept unpolarised. Lower electronic states were searched for at both minima's structures, and not at the other points. The points take a looser SCF tolerance than the default, which moved a test's energy by under 0.2 meV. Where the carrier leaves its orbital on the defect, the difference of the two curves is extended as a straight line. Levels have Kumagai and Oba's correction (Phys. Rev. B 89, 195205), and count from that method's own band edges. The ions beyond the cell are added, as a second vibration that a point charge displaces, to the relaxation energies, Huang–Rhys factors, light, barriers and cross-sections. Cross-sections follow Alkauskas, Yan and Van de Walle (Phys. Rev. B 90, 075202), on each method's anharmonic curves. All take HSE06's electron–phonon coupling with the bands within 26 meV of the edge, uncorrected for the cell's charge, and a point charge's Sommerfeld factor at HSE06's harmonic mean mass. That analysis is by our own code. There is no spin–orbit coupling, dispersion term, vibrational entropy or narrowing of the gap by vibrations.", "lab_check": {"result": "This kind missed most of the marks that were set before it was compared with measurements. Only its levels passed. The figures are HSE06's, mostly for Si, Ge and GaN, and no gate oxide or silicon nitride was checked.", "levels": "Passed in HSE06 and DD-r²SCAN, and missed in the other two. 55 of 57 were found, and missed by 0.13 eV on average (10% of the gap), and by up to 0.67. DD-r²SCAN's missed by 0.13, HISS's by 0.18 and r²SCAN's by 0.28. Differences within a host missed by 0.14 eV, which is 90% of their mean size, though those over 0.2 eV had the right sign in 93% of pairs. The only three in oxides (Ga₂O₃ and ZnO) were all about 0.4 eV too shallow (34 to 71% of their depth). HSE06's gaps of GaN and AlN are 8% too narrow, and the other hybrids' 5 to 16% too wide. Oxides' gaps may be further off.", "relaxation_energies": "Missed. 20 were too large by 0.17 eV on average (53% of the measured mean), as an offset and not a factor, and the other hybrids' were larger still. In GaN about 0.07 eV of that comes from how the measured ones are defined. Changes within a host were good to 28%, and those over 0.1 eV had the right sign in 96% of pairs. Ten phonon energies were 37% too low, largely as they leave out the ions beyond the cell.", "light": "Missed. All 16 energies were too low, by 0.45 eV on average (17%; DD-r²SCAN's missed by 12% and HISS's by 11%) and by up to 1.3 in ZnO, though changes over 0.2 eV within a host all had the right sign. Ten widths in GaN were within 11% on average, but their order was unreliable.", "cross_sections": "Missed badly. 30 of 44 got a value. The 16 that release under three times their relaxation energy were off by a median factor of 10, and by up to 10⁵. The other 14 were off by a median factor of about 6,000, and by up to 10¹⁰ or more, nearly all too low, as were all 7 at attractive centres.", "barriers": "Missed. The cross-sections' own had a value for only 11, which missed by 0.02 eV on average, or as much as their size. Of the 16 classical barriers on the curves, 8 were under 0.1 eV, and the rest were 0.12 to 2.3 eV. So a high barrier or a small cross-section here doesn't show that the real capture is slow."}, "known_error": "A random sample, of 69 levels of 25 defects, was repeated in HSE06 in a cell about twice as large, at one k-point. In gaps over 2 eV the levels moved by 0.3% of the gap on average, the relaxation energies by 1.5% of their mean and the barriers by 5% of theirs. In narrower gaps those were 1.3%, 7% and 27%, the last mostly in a few cases. Cross-sections typically moved under twofold, but at worst by over 10⁵ (in Ge). By the later, fuller set of those repeats, about one in nine distances between the minima, and one in seven Huang–Rhys factors, moved by 10% or more. Searching 26 crossings in all coordinates changed their barriers by about 20% of their mean, and lowered 5 by over 0.1 eV. In a small cell, VASP's HSE06 repeated 172 sums of the two relaxation energies to 0.3% of their mean in the wider gaps, and to 0.5% in the narrower. In one more it ended in another electronic state, and was 55% higher. A barrier that rests on an extended curve is rough. Searching 47 defects again, with three times the random moves, found a state that was over 0.1 eV lower at 5 of their 154 stable charges (3%), all in oxides.", "definitions": "Q is the mass-weighted distance along the straight line from the higher charge's minimum (x = 0) to the lower's (x = 1). A charge's relaxation energy is its energy at the other's structure above its own minimum. Its phonon energy is from the cell's curvature along Q about that minimum, and its Huang–Rhys factor counts the phonons in its relaxation. A barrier on the curves is the least classical energy at which the two states meet, with the carrier at its band's edge. Tunnelling or a crossing off the line can make a real activation energy far lower, and a repulsive centre's field adds to it. Marcus's is (released − λ)²/4λ, for the mean relaxation energy λ, where the two are within twofold. A capture is inverted if it releases more than the final charge's relaxation energy. Light's energies are vertical ones, between the level and that band's edge. They're given where they lie in the gap and both charges keep the carrier on the defect, and don't show that it glows. A width is at half height, for a Gaussian. It takes one vibration along the line for all those in the cell, and so is narrower than they would give wherever soft and stiff ones both take part. A cross-section is for direct capture by many phonons alone, into one final structure, and is the coefficient over √(3kT/m), with the density-of-states mass. It leaves out capture through excited or hydrogen-like states, other vibrations, Auger capture and light, so a real one can be far larger. The carrier is taken to be in its band, though many oxides trap holes by themselves. A host's atom between the sites, with an empty site beside it, has sometimes just swung aside by about 1 Å, with its bonds whole. A small v is a vacancy.", "notes_with_values_in_HSE06_unless_they_name_another_method": ["In this host HSE06 traps a hole with no defect, about 0.24 eV from its band's edge. So a defect binds one only by as much as its level is deeper than that.", "Some of these results are doubtful; see the notes after them."], "band_gap_eV": {"HSE06": 4.21, "DD-r²SCAN": 5.54, "HISS": 5.39, "r²SCAN": 3.02}, "level_above_valence_band_eV": {"HSE06": 3.77, "DD-r²SCAN": 4.4, "HISS": 4.4, "r²SCAN": 2.8}, "distance_between_the_minima_u½Å": {"HSE06": 2.42, "DD-r²SCAN": 2.37, "HISS": 2.38, "r²SCAN": 2.43}, "longest_move_of_an_atom_Å": {"HSE06": 0.19, "DD-r²SCAN": 0.15, "HISS": 0.15, "r²SCAN": 0.21}, "part_of_each_relaxation_energy_from_ions_beyond_the_cell_eV": 0.3, "states": [{"charge": 2, "net_spin_μB": 0, "structure_in_HSE06": "One C lies between the sites, with 2 O at 1.26 to 1.29 Å and 1 Ga at 1.97 Å. Of the host's other atoms, these have drawn apart: Ga–O from 1.83 to 2.70 Å and Ga–O from 1.94 to 2.85 Å.", "relaxation_energy_eV": {"HSE06": 1.49, "DD-r²SCAN": 1.55, "HISS": 1.57, "r²SCAN": 1.41}, "phonon_energy_meV": {"HSE06": 41, "DD-r²SCAN": 43, "HISS": 43, "r²SCAN": 40}, "Huang_Rhys_factor": {"HSE06": 33.0, "DD-r²SCAN": 33.0, "HISS": 33.0, "r²SCAN": 32.0}}, {"charge": 1, "net_spin_μB": 1, "structure_in_HSE06": "One C lies between the sites, with 2 O at 1.34 to 1.40 Å and 1 Ga at 1.90 Å. Of the host's other atoms, these have drawn apart: Ga–O from 1.83 to 2.69 Å and Ga–O from 1.94 to 2.75 Å.", "relaxation_is_a_rough_one_from_an_extended_curve_in": "HSE06, DD-r²SCAN, HISS and r²SCAN", "relaxation_energy_eV": {"HSE06": 1.46, "DD-r²SCAN": 1.5, "HISS": 1.52, "r²SCAN": 1.19}, "phonon_energy_meV": {"HSE06": 42, "DD-r²SCAN": 44, "HISS": 44, "r²SCAN": 40}, "Huang_Rhys_factor": {"HSE06": 32.0, "DD-r²SCAN": 31.0, "HISS": 32.0, "r²SCAN": 26.0}}], "electron_capture": {"reaction": "C_i(+2) + e⁻ → C_i(+1)", "centre": "attractive", "energy_released_eV": {"HSE06": 0.44, "DD-r²SCAN": 1.14, "HISS": 0.99, "r²SCAN": 0.22}, "barrier_rests_on_an_extended_curve_in": "HSE06, DD-r²SCAN, HISS and r²SCAN", "barrier_on_the_curves_eV": {"HSE06": 0.18, "DD-r²SCAN": 0.02, "HISS": 0.05, "r²SCAN": 0.22}, "Marcus's_barrier_eV": {"HSE06": 0.18, "DD-r²SCAN": 0.02, "HISS": 0.05, "r²SCAN": 0.23}, "absorbed_light_that_frees_the_carrier_eV": {"HSE06": 1.93, "DD-r²SCAN": 2.69, "HISS": 2.56, "r²SCAN": 1.63}, "doubts_on_the_cross_section": "An attractive centre often captures much faster through its hydrogen-like states.", "direct_multiphonon_cross_section_at_300_K_cm²": {"HSE06": 3.4e-17, "DD-r²SCAN": 1.1e-14, "HISS": 4.6e-15, "r²SCAN": 6.8e-18}, "its_range_among_the_hybrids_in_decades": 2.5, "in_HSE06": {"coupling_eV_per_u½Å": 0.018, "coupling_taken_at": "C_i(+1)", "Sommerfeld_factor_at_300_K": 15.0, "coefficient_at_300_K_cm³_per_s": 7.7e-10, "cross_section_cm²": {"150 K": 5.1e-18, "450 K": 1e-16}, "its_activation_energy_near_300_K_eV": 0.08}}, "hole_capture": {"reaction": "C_i(+1) + h⁺ → C_i(+2)", "centre": "repulsive", "energy_released_eV": {"HSE06": 3.77, "DD-r²SCAN": 4.4, "HISS": 4.4, "r²SCAN": 2.8}, "barrier_on_the_curves_eV": {"HSE06": 1.0, "DD-r²SCAN": 1.54, "HISS": 1.47, "r²SCAN": 0.4}, "Marcus's_barrier_eV": {"HSE06": 0.89, "DD-r²SCAN": 1.35, "HISS": 1.32, "r²SCAN": 0.43}, "emitted_light_eV": {"HSE06": 2.28, "DD-r²SCAN": 2.85, "HISS": 2.83, "r²SCAN": 1.39}, "its_width_at_0_K_eV": {"HSE06": 0.63, "DD-r²SCAN": 0.65, "HISS": 0.66, "r²SCAN": 0.61}, "doubts_on_the_cross_section": "A point charge overstates the repulsion of so heavy or weakly screened a carrier.", "direct_multiphonon_cross_section_at_300_K_cm²": {"HSE06": "under 1e-24", "DD-r²SCAN": "under 1e-24", "HISS": "under 1e-24", "r²SCAN": "under 1e-24"}, "in_HSE06": {"coupling_eV_per_u½Å": 0.0093, "coupling_taken_at": "C_i(+1)", "Sommerfeld_factor_at_300_K": 1.4e-05}}, "agreement_between_methods": {"the_level_lies": {"in the gap's upper half": "HSE06, DD-r²SCAN, HISS and r²SCAN"}, "the_lower_barrier_on_the_curves_is": {"the electron's": "HSE06, DD-r²SCAN, HISS and r²SCAN"}, "the_electron's_capture_is": {"not inverted": "HSE06, DD-r²SCAN, HISS and r²SCAN"}, "the_hole's_capture_is": {"inverted": "HSE06, DD-r²SCAN, HISS and r²SCAN"}, "range_of_λ_among_the_hybrids_as_percent_of_its_mean": 5}, "atoms_in_HSE06": {"orbital_that_takes_the_carrier": "By Löwdin's projections at x = 0.5 and one k-point, which can make like atoms differ, it has 56% on C1 (mostly p), 11% on O2 (mostly p) and 10% on O1 (mostly p), and 1% on the half of the atoms that is furthest from the defect.", "bonds_and_near_distances_that_change_most_Å_from_+2_to_+1": ["Ga3–O2 2.353 → 2.102", "Ga2–O1 2.042 → 1.927", "O2–C1 1.293 → 1.396", "O1–C1 1.258 → 1.336", "Ga1–C1 1.969 → 1.897", "Ga3–O3 1.915 → 1.978"], "columns": "atom | place at x = 0, in Å from the defect's middle | move to x = 1, in Å | moments at x = 0 and 1, in μB | Bader charges likewise", "nearest_atoms": ["C1 | 0.00 0.00 0.00 | 0.09 -0.16 0.06 | 0.00 0.52 | 1.30 0.67", "O1 | 0.43 0.36 -1.13 | 0.04 -0.06 -0.01 | 0.00 0.10 | -1.34 -1.32", "O2 | -1.12 -0.64 0.08 | -0.11 0.04 0.09 | 0.00 0.10 | -1.30 -1.28", "Ga1 | 1.28 0.41 1.44 | 0.01 -0.02 -0.02 | 0.00 0.05 | 1.87 1.85", "Ga2 | 1.21 -1.19 -2.21 | -0.03 0.02 0.04 | 0.00 0.02 | 2.06 2.05", "Ga3 | -2.04 0.63 1.83 | 0.06 -0.03 -0.11 | 0.00 0.02 | 2.04 2.05", "O3 | -2.19 2.05 3.11 | 0.01 -0.02 -0.04 | 0.00 0.00 | -1.35 -1.35"]}, "curves_in_HSE06": {"columns": "x | Q in u½Å | the cell's energy in eV above its own minimum, of C_i(+2) | of C_i(+1). Brackets mark a point that the curve leaves out, as one charge's electrons are changing their state there or before it, and a dash one that wasn't obtained.", "points": ["-1.55 | -3.75 | 2.591 | (3.116)", "-1.12 | -2.71 | 1.390 | (1.922)", "-0.72 | -1.75 | 0.592 | (1.131)", "-0.34 | -0.83 | 0.136 | (0.681)", "0.00 | 0.00 | 0.000 | (0.547)", "0.25 | 0.60 | 0.074 | (0.572)", "0.50 | 1.21 | 0.297 | 0.293", "0.75 | 1.81 | 0.671 | 0.075", "1.00 | 2.42 | 1.194 | 0.000", "1.34 | 3.25 | 2.149 | 0.148", "1.69 | 4.08 | 3.376 | 0.608", "2.04 | 4.93 | 4.863 | 1.409", "2.40 | 5.79 | 6.637 | 2.614"]}, "repeats": {"HSE06_in_80_sites_at_one_k_point": {"note": "A relaxation energy is a rough one, from an extended curve.", "level_above_valence_band_eV": 3.74, "distance_u½Å": 2.29, "relaxation_energies_eV": [1.5, 1.43], "barriers_eV": {"electron": 0.17, "hole": 0.94}}, "HSE06_in_340_sites_at_one_k_point": {"note": "A relaxation energy is a rough one, from an extended curve.", "level_above_valence_band_eV": 3.77, "distance_u½Å": 2.62, "relaxation_energies_eV": [1.5, 1.48], "barriers_eV": {"hole": 1.0}, "cross_sections_at_300_K_cm²": {"electron": 2.3e-17, "hole": "under 1e-24"}}}, "host_crystal": {"primitive_cell_Å": ["0.0000 3.0398 0.0000", "-1.3888 0.0000 5.6410", "6.1283 -1.5199 0.0022"], "supercell_matrix": [[-2, -2, -1], [-4, 1, 0], [1, -1, -2]], "nearest_image_Å": 12.6, "means_over_directions_in_r²SCAN": {"optical_permittivity": 3.78, "static_permittivity": 11.0, "mean_longitudinal_optical_phonon_meV": 80}, "masses_of_one_band_and_valley_in_HSE06": {"electron": {"density_of_states": 0.27, "harmonic_mean": 0.27}, "hole": {"density_of_states": 3.7, "harmonic_mean": 3.6}}}, "notes_on_the_results": {"notes_with_values_in_HSE06_unless_they_name_another_method": ["C_i(+1) is never the lowest charge (a negative U), by at least 0.35 eV: +2 and 0 are equal at 3.41 eV from the valence band's edge.", "When the lowest C_i(+2) was given an electron, a carrier stayed spread over the cell as it relaxed."]}, "run_times": ["HSE06 relaxation and search for lower electronic states in our DFT code, 4 runs (171 atoms): 28 to 30 s each on one H200.", "HSE06 in our DFT code: both charges' relaxations, the points of both curves, and the searches for lower electronic states, 3 runs (81 to 341 atoms): 104 to 602 s each on one H200.", "HSE06 relaxation of the perfect supercell, and band edges in the primitive cell, in our DFT code, 3 runs (80 to 340 atoms): 13 to 27 s each on one H200.", "HSE06 electron–phonon couplings with the band edges in our DFT code, 2 runs (171 to 341 atoms): 106 to 577 s each on one H200.", "DD-r²SCAN in our DFT code: both charges' relaxations, the points of both curves, and the searches for lower electronic states (171 atoms): 264 s on one H200.", "DD-r²SCAN relaxation of the perfect supercell, and band edges in the primitive cell, in our DFT code (170 atoms): 17 s on one H200.", "HISS in our DFT code: both charges' relaxations, the points of both curves, and the searches for lower electronic states (171 atoms): 241 s on one H200.", "HISS relaxation of the perfect supercell, and band edges in the primitive cell, in our DFT code (170 atoms): 51 s on one H200.", "r²SCAN in our DFT code: both charges' relaxations, the points of both curves, and the searches for lower electronic states (171 atoms): 888 s on 32 vCPUs (AMD EPYC).", "r²SCAN relaxation of the perfect supercell, and band edges in the primitive cell, in our DFT code (170 atoms): 20 s on 32 vCPUs (AMD EPYC).", "HSE06 search for the two states' crossing in all coordinates, in our DFT code (171 atoms): 799 s on one H200."]}